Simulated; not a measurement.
{"formula": "KCuHfS3", "space_group": "Cmcm", "property": "refractive index and optical absorption", "method": {"name": "r²SCAN by independent particles, moved to HSE06's gap, without excitons, local fields, phonons or spin–orbit coupling", "program": "dft", "known_error": "In our tests on 54 crystals with direct gaps over 1.2 eV, it missed the refractive index measured below the gap by 3% on average, while Abbe numbers were about a quarter too high, and absorption near the edge was often only half the measured."}, "notes": ["The onsets share the error of HSE06's gap. In our tests on nine compounds of Cu with an early transition metal, HSE06 was usually too wide, by 0.3 eV on average, and in two such oxides of Ag it was within 0.25.", "The remaining notes are on the crystal's structure and ground state.", "r²SCAN puts Cu's and Ag's filled d levels too high, so such a compound's gap is typically 0.6 to 1.1 eV too narrow, and can close."], "caution": "Some of these results are doubtful; see the notes after them.", "values": {"refractive_index_at_long_wavelengths": 2.54, "electronic_permittivity": 6.45, "refractive_index_at_589_nm": 2.77, "refractive_index_at_589_nm_by_polarisation": {"along a": 2.84, "along b": 2.47, "along c": 2.98}, "birefringence_at_long_wavelengths": 0.36, "birefringence_at_589_nm": 0.511, "abbe_number": null, "onset_of_direct_absorption_at_1_per_μm_eV": 1.71, "onset_above_band_gap_eV": 0.07, "onset_of_direct_absorption_at_10_per_μm_eV": 2.97, "direct_absorption_at_589_nm_per_μm": 1.9, "efficiency_of_an_ideal_solar_cell_0.5_μm_thick_by_direct_absorption_percent": 24.6}, "structure": {"cell": {"a": 3.724, "b": 14.103, "c": 9.748}, "sites": [["K", "4c", 0, 0.2556, 0.25], ["Cu", "4c", 0, 0.5358, 0.25], ["Hf", "4a", 0, 0, 0], ["S", "4c", 0, 0.9378, 0.25], ["S", "8f", 0, 0.3794, 0.5517]], "relaxed_in": "r²SCAN", "starting_structure": "a calculated one from the Materials Project"}, "measured": ["The measured optical gap is about 1.7 eV, at an unstated temperature, by diffuse reflectance, on a powder, taken here to be of the form with space group Cmcm (Tassanov et al., Chemistry of Materials, 2026).", "A measured optical gap includes the effect of vibrations, which usually narrow it, by as much as 1 eV in the widest gaps. The exciton's binding lowers it too, and only some calculations include that. It can lie above a calculated one where the gap is indirect or forbidden, or where it is read from a Tauc plot, which depends on the kind of transition that is assumed."], "ground_state": {"method": "r²SCAN", "program": "dft", "energy_above_hull_meV_per_atom": 0, "magnetic_order": "none"}, "notes_on_the_results": {"notes": ["Every transition is moved up by 0.69 eV, which makes the least direct gap 1.69 eV, as in HSE06. The band gap in HSE06 is 1.64 eV, and without phonons nothing is absorbed between the two.", "The transition across r²SCAN's least direct gap, at Γ, is weak: its Kane energy 2|p|²/m is 0.13 eV, as a mean over polarisations (0.38 along a, 0.00 along b and 0.00 along c). The first transition at that point whose mean Kane energy is 1 eV or more lies 1.28 eV higher.", "Some polarisation reaches 1 per μm at 1.69 eV, and at 2.50 eV all of them do, a spread of 0.81 eV. By axis, it is first reached at 1.69 eV along a, 2.31 eV along b and 2.50 eV along c.", "Up to 9 eV, the mean ε₂, smoothed, has peaks of 11 at 3.9 eV and 7.0 at 6.9 eV.", "Light of 589 nm lies above the direct gap, so the index there is the real part of a complex one, which we haven't tested and which can change fast with the wavelength. The mean index rises by 0.1878 from 656 to 486 nm, for an Abbe number of 9.4, which doesn't count, since the crystal absorbs at or near those wavelengths.", "Sunlight (AM1.5G) offers 24.3 mA/cm² above the band gap of 1.64 eV, of which a film 500 nm thick on a mirror, with no reflection at its front, absorbs 19.9. With only the radiative loss of a perfect absorber with that gap, a film's efficiency would be 24.6%."]}, "run_times": {"this_property": ["HSE06 single point with band energies (12 atoms, 81 k-points, bands at 6 k-points): 34 s on 16 vCPUs (AMD EPYC).", "r²SCAN single point with independent-particle optics, 2 runs (12 atoms, 144 k-points): 20 s (1 k-point for the optics, 28 empty bands) and 7.5 min (59 empty bands) on 4 vCPUs (AMD EPYC).", "Together these used 40 vCPU-minutes."]}}